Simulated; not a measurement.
{"formula": "NH4NaPO3F·H2O", "space_group": "Pc", "property": "large polarons", "method": {"name": "r²SCAN+rVV10, by Fröhlich's model and Feynman's solution of it, from the band masses, the Born charges and the vibrations at Γ, with the response to a field in r²SCAN", "program": "dft", "known_error": "In our tests on six simple semiconductors and halides, the electrons' coupling lay within 20% of the value that follows from measurements in five (listed by Devreese, arXiv:cond-mat/0004497) and was half of it in CuCl (whose measured phonon we took from memory), and holes, edges of d or f bands and compounds of Pb, Bi or Po weren't tested."}, "notes": ["Masses are in electron masses, at the polar phonons' energy from each band edge, and α is the Fröhlich coupling. The model leaves out short-range forces, which can trap a carrier whatever its α.", "Here k is in the reciprocal vectors of the cell that is given.", "The remaining notes are on the crystal's structure and ground state.", "The gap in r²SCAN+rVV10 is typically 20 to 30% too narrow, by our tests."], "structure": {"cell": {"a": 4.842, "b": 8.878, "c": 7.623, "beta": 128.04}, "sites": [["Na", "2a", 0, 0.0394, 0], ["P", "2a", 0.3959, 0.2195, 0.5108], ["O", "2a", 0.067, 0.1735, 0.2853], ["O", "2a", 0.3378, 0.2222, 0.9889], ["O", "2a", 0.4387, 0.3883, 0.5517], ["O", "2a", 0.471, 0.128, 0.7024], ["N", "2a", 0.8935, 0.4476, 0.0109], ["H", "2a", -0.0213, 0.3527, 0.1092], ["H", "2a", 0.1039, 0.494, 0.5415], ["H", "2a", 0.3513, 0.1976, 0.8692], ["H", "2a", 0.5797, 0.2092, 0.1217], ["H", "2a", 0.7329, 0.4155, 0.8447], ["H", "2a", 0.7461, 0.4863, 0.5376], ["F", "2a", 0.7088, 0.1771, 0.5]], "relaxed_in": "r²SCAN+rVV10", "starting_structure": "a measured one from the Crystallography Open Database"}, "values": {"electron_frohlich_coupling": 3.23, "electron_polaron_binding_meV": 192, "electron_polaron_mass_m_e": 1.0, "hole_frohlich_coupling": null, "hole_polaron_binding_meV": null, "hole_polaron_mass_m_e": null, "mean_longitudinal_polar_phonon_meV": 57}, "ground_state": {"method": "r²SCAN+rVV10", "program": "dft", "energy_above_hull_meV_per_atom": 18, "magnetic_order": "none"}, "notes_on_the_results": {"notes": ["ε∞ is 2.19 and ε₀ is 5.19, and 1/ε∞ − 1/ε₀, as a mean over directions, is 0.264. The longitudinal polar modes that screen most lie between 25 and 149 meV. One mean stands for them only roughly.", "Electrons, at Γ: the conductivity mass is 0.52, and α uses ⟨√m⟩² = 0.52. Summed over the polar modes, α is 3.23, and with a mean phonon of 57 meV the length √(ħ/2mω) is 11.4 Å. The polaron is bound by 192 meV, and its mass is 1.0.", "Holes, at Γ: the conductivity mass is 11, and α uses ⟨√m⟩² = 13. Summed over the polar modes, α is 16.09, and with a mean phonon of 57 meV the length √(ħ/2mω) is 2.3 Å. The polaron is bound by 1720 meV, and its mass is 27000. With the band's anisotropy, the coupling is taken to add to the polaron's mass as α = 19.52 would in a round band. By direction and band, the masses run from about 5.6 to 38 or more, so one mass stands for them only roughly. The polaron's binding and mass are unsure, since so strongly coupled a carrier may well trap itself and hop, which a large polaron's model doesn't describe. None of these numbers for the holes counts as a value, since in r²SCAN+rVV10 another valley at the zone-boundary point k = (0.5, 0, 0), or a flat stretch of the band, lies within 0.05 eV of their edge, and the model leaves that out."]}, "run_times": {"this_property": ["r²SCAN+rVV10 finite-difference Γ-point phonons with their ground state (28 atoms, 36 k-points): 3.8 min on 16 vCPUs (AMD EPYC).", "r²SCAN DFPT permittivity and Born charges with their ground state (28 atoms, 36 k-points, further k-points of its own for the field's response): 19 s on 16 vCPUs (AMD EPYC).", "r²SCAN+rVV10 single point with band energies, 4 runs (28 atoms, 36 k-points): from 6 s (bands at 15 k-points) to 17 s (bands at 105 k-points) on 16 vCPUs (AMD EPYC), summing to 38 s.", "Together these used 76 vCPU-minutes."]}}